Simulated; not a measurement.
{"property": "hyperfine couplings of a paramagnetic defect, as ESR and ENDOR would see them", "host": "rutile GeO₂", "formula": "GeO2", "defect": "Al on a site of Ge", "symbol": "Al_Ge", "charge": 0, "spin_S": "1/2", "method": "Every coupling is calculated by DFT, and not measured, in the plane-wave PAW program VASP 6.6.1 (a patched build), with the tensors as in Szász, Hornos, Marsman and Gali (Phys. Rev. B 88, 075202). Each is under its method's name: the screened hybrid HSE06; DD-PBE0, an unscreened hybrid with a share of 1/ε∞ = 0.249 of exact exchange (with ε∞ from r²SCAN in our DFT code); the meta-GGA r²SCAN; or the GGA PBEsol. With less exact exchange a trapped carrier tends to spread further. The cell has 144 sites, on r²SCAN's lattice from our DFT code, with the Γ point alone, a cutoff of 400 eV and the PAW files Al_GW, Ge_d_GW and O. The starting structure and the spin came from an earlier search over sites, shapes and spins, in r²SCAN and HSE06 in our DFT code. HSE06 relaxed it at that spin, aiming at forces under 0.05 eV/Å. Each method was then made self-consistent at that one structure and spin, from HSE06's orbitals. The contact term includes VASP's perturbative term for the core's polarisation at O, which VASP finds with a GGA's potential in every method. It leaves out the frozen core's polarisation at Al and Ge. The calculation is scalar-relativistic, with no spin–orbit coupling, and so has no g shift and no orbital term. It has no vibrations either. Nuclear spins, moments and abundances are from EasySpin's table, after Stone (IAEA INDC(NDS)-0658 and 0650).", "lab_check": "For nuclei other than transition-metal guests' own, the method passed its check against 73 measured couplings of 45 centres: HSE06's median error in a coupling's size was 7%, with 65 within 30%. DD-PBE0's was 7%, r²SCAN's 10% and PBEsol's 19%. HSE06's median error in 16 measured quadrupole couplings' sizes was 8%, and 58 of 71 centres had the point group of their source's model. Signs weren't checked, and many of the measured values were read from abstracts or from others' tables. Another 8 measured centres have no finished calculation.", "known_error": "In tests in HSE06 on a few centres, the largest coupling of the atom with the most spin changed by up to 7% in a cell twice as large (5 centres, in SiC, AlN, Si₃N₄ and HfO₂), by up to 3% with a higher cutoff and finer grids (9 centres), and by under 1% when relaxed further (10). In the first two of those tests, weaker couplings changed by up to 11% and 6%. All of those were at the Γ point. For five more centres in smaller cells of InGaZnO₄, In₂O₃ and ZnO, three of them at a mean-value point, the higher cutoff and finer grids changed none by over 4%. In narrower gaps the spin reaches further, and the errors are larger: for Se⁺ in Si, in PBEsol, 512 sites on a mesh changed the nearest Si's coupling by about 20%, and a weaker one by over a factor of two. Each PAW file was tested on a few small radicals or free ions, against all-electron X2C in PySCF in the same functional, with the coupling's operator by our own code. Each isotope below has VASP's error in a for the worst test with s-like spin, and for the worst with pure p or d spin, whose a comes from polarisation alone, where there was such a test. Those errors are percentages of the all-electron HSE06 value, and a positive one lies on the side away from zero. With p or d spin, much of r²SCAN's and PBEsol's difference from HSE06 in a is this error in the core's treatment, so b and the atoms' spins compare the functionals more fairly. The field gradients weren't tested in that way. Quadrupole couplings of B, Zn, Ga, Ge and In may be somewhat off. Searching 61 defects again, with three times the random moves, found a lower state at 7 of their 183 stable charges (4%).", "definitions": "Couplings are for H = S·A·I, with the state's whole spin S, and include the sign of the isotope's magnetic moment. The isotropic part a is the contact term. The axial part b is half of the dipolar principal value of largest size, so an axial tensor has a + 2b along its axis and a − b across it. At g = 2, 28.0 MHz splits a line by 1 mT. Vzz is the electric field gradient's principal value of largest size, and η is |Vxx − Vyy|/|Vzz|. In the methods other than HSE06, b and Vzz are from the principal values whose axes lie nearest to HSE06's. An atom's spin is the net spin, in electrons, of all the space that is nearer to it than to any other atom, so a vacancy's is shared among its neighbours. The parts by angular momentum are those within its PAW sphere, which misses much of a diffuse orbital and can take in some of a neighbour's. Places are in Å from the defect's middle. They and the axes are in the Cartesian frame of the primitive cell below. A small v is a vacancy.", "notes": ["The quadrupole coupling of Al may be somewhat too small, through its PAW file."], "structure_in_HSE06": {"in_words": "One Al lies on a 6-fold site of Ge, with 6 O at 1.83 to 1.97 Å.", "atoms_as_element_x_y_z_spin": ["Al 0.00 0.00 0.00 -0.01", "O -0.82 -0.82 -1.41 0.00", "O -0.80 -0.80 1.50 0.01", "O 0.90 0.90 -1.39 0.00", "O 1.41 -1.28 0.07 0.04", "O -1.28 1.41 0.07 0.04", "O 0.92 0.92 1.48 0.79"]}, "spin_on_all_atoms_by_element": {"HSE06": {"Al": -0.01, "Ge": -0.02, "O": 1.03}, "DD-PBE0": {"Al": -0.01, "Ge": -0.02, "O": 1.03}, "r²SCAN": {"Al": -0.01, "Ge": -0.04, "O": 1.04}, "PBEsol": {"Al": 0.0, "Ge": -0.03, "O": 1.04}}, "isotopes": {"²⁷Al": {"I": "5/2", "γ/2π_MHz/T": 11.103, "Q_barn": 0.1466, "natural_abundance_percent": 100.0, "tests_on_radicals": {"with s-like spin": {"all_electron_a_in_HSE06_MHz": 640, "VASP's_error_percent": {"HSE06": -1, "r²SCAN": -5, "PBEsol": 0}}, "with pure p spin": {"all_electron_a_in_HSE06_MHz": -118, "VASP's_error_percent": {"HSE06": 4, "r²SCAN": 11, "PBEsol": -4}}, "VASP's_error_in_b_in_HSE06_percent": 0}}, "¹⁷O": {"I": "5/2", "γ/2π_MHz/T": -5.774, "Q_barn": -0.0256, "natural_abundance_percent": 0.038, "tests_on_radicals": {"with s-like spin": {"all_electron_a_in_HSE06_MHz": -275, "VASP's_error_percent": {"HSE06": 3, "r²SCAN": 15, "PBEsol": 6}}, "with pure p spin": {"all_electron_a_in_HSE06_MHz": -58.8, "VASP's_error_percent": {"HSE06": 5, "r²SCAN": 69, "PBEsol": 19}}, "VASP's_error_in_b_in_HSE06_percent": 2}}, "⁷³Ge": {"I": "9/2", "γ/2π_MHz/T": -1.49, "Q_barn": -0.19, "natural_abundance_percent": 7.73, "tests_on_radicals": {"with s-like spin": {"all_electron_a_in_HSE06_MHz": -209, "VASP's_error_percent": {"HSE06": -3, "r²SCAN": -4, "PBEsol": 0}}, "with pure p spin": {"all_electron_a_in_HSE06_MHz": -60.2, "VASP's_error_percent": {"HSE06": -12, "r²SCAN": -18, "PBEsol": 1}}, "VASP's_error_in_b_in_HSE06_percent": -1}}}, "about_the_shells": "No symmetry was imposed on the runs. The approximate point group has those of the crystal's operations that keep the nearby atoms within 0.07 Å (0.2 Å in a flexible network, if its bonds match), and the main spins and their couplings within 15%, in HSE06 or on a mesh if one was run. Spins and tensors are averaged over it, since the supercell and its k-point often have less symmetry than the defect. Where they split like nuclei by more than that, the group found is too low. A shell is the nuclei of one element that lie about as far from the defect's middle and whose principal values match within about 5% of the largest, by symmetry or by chance. Its values are their mean, and its place, neighbours and axis are those of one of them. Only the defect's own atoms, those with the most spin and the most strongly coupled are given, and none that lies nearly as close to the defect's image in the next cell. The values are for one frozen structure, whose spin can be gathered on fewer atoms than ESR finds. A real centre that hops or tunnels between like distortions shows their average, and one on another of the host's sites may differ.", "approximate_point_group": "Cs", "shells": [{"nucleus": "²⁷Al", "count": 1, "role": "the defect's own", "place_Å": "0.00 0.00 0.00", "from_the_nearest_atom_with_the_most_spin_Å": 1.97, "neighbours": "6 O at 1.83 to 1.97 Å", "spin_on_each_atom": {"HSE06": -0.007, "DD-PBE0": -0.007, "r²SCAN": -0.006, "PBEsol": -0.004}, "spin_in_its_sphere_in_HSE06": {"s": -0.002, "p": -0.004, "d": -0.002}, "isotropic_a_MHz": {"HSE06": -14.2, "DD-PBE0": -14.1, "r²SCAN": -12.0, "PBEsol": -9.32}, "axial_b_MHz": {"HSE06": 0.94, "DD-PBE0": 0.95, "r²SCAN": 0.41, "PBEsol": 0.32}, "principal_values_in_HSE06_MHz": [-15.2, -15.1, -12.3], "axis_of_b_in_HSE06": "0.42 0.42 0.81", "quadrupole_coupling_eQVzz/h_MHz": {"HSE06": -4.06, "DD-PBE0": -4.06, "r²SCAN": -3.91, "PBEsol": -4.23}, "η_in_HSE06": 0.07}, {"nucleus": "¹⁷O", "count": 1, "role": "the one with the most spin in HSE06", "place_Å": "0.92 0.92 1.48", "neighbours": "1 Al at 1.97 Å and 2 Ge at 1.98 to 2.02 Å", "spin_on_each_atom": {"HSE06": 0.786, "DD-PBE0": 0.79, "r²SCAN": 0.451, "PBEsol": 0.324}, "spin_in_its_sphere_in_HSE06": {"s": 0.012, "p": 0.643}, "isotropic_a_MHz": {"HSE06": -54.5, "DD-PBE0": -53.8, "r²SCAN": -53.4, "PBEsol": -14.0}, "core's_part_of_a_in_HSE06_MHz": 103, "axial_b_MHz": {"HSE06": -120, "DD-PBE0": -121, "r²SCAN": -69.2, "PBEsol": -48.2}, "principal_values_in_HSE06_MHz": [-295, 66.8, 64.6], "axis_of_b_in_HSE06": "0.71 -0.71 0.00", "quadrupole_coupling_eQVzz/h_MHz": {"HSE06": -11.0, "DD-PBE0": -11.1, "r²SCAN": -3.12, "PBEsol": -0.03}, "η_in_HSE06": 0.35}, {"nucleus": "¹⁷O", "count": 2, "place_Å": "-1.28 1.41 0.07", "from_the_nearest_atom_with_the_most_spin_Å": 2.66, "neighbours": "2 Ge at 1.85 to 1.87 Å and 1 Al at 1.91 Å", "spin_on_each_atom": {"HSE06": 0.035, "DD-PBE0": 0.035, "r²SCAN": 0.048, "PBEsol": 0.044}, "spin_in_its_sphere_in_HSE06": {"s": 0.001, "p": 0.032}, "isotropic_a_MHz": {"HSE06": -5.94, "DD-PBE0": -5.95, "r²SCAN": -6.64, "PBEsol": -2.69}, "core's_part_of_a_in_HSE06_MHz": 5.35, "axial_b_MHz": {"HSE06": -6.61, "DD-PBE0": -6.55, "r²SCAN": -8.18, "PBEsol": -7.18}, "principal_values_in_HSE06_MHz": [-19.2, 0.73, 0.61], "axis_of_b_in_HSE06": "0.92 0.22 0.31", "quadrupole_coupling_eQVzz/h_MHz": {"HSE06": 6.72, "DD-PBE0": 6.71, "r²SCAN": 6.09, "PBEsol": 6.1}, "η_in_HSE06": 0.36}, {"nucleus": "¹⁷O", "count": 2, "place_Å": "-1.27 1.40 2.91", "from_the_nearest_atom_with_the_most_spin_Å": 2.66, "neighbours": "3 Ge at 1.89 to 1.90 Å", "spin_on_each_atom": {"HSE06": 0.025, "DD-PBE0": 0.025, "r²SCAN": 0.031, "PBEsol": 0.03}, "spin_in_its_sphere_in_HSE06": {"s": 0.001, "p": 0.024}, "isotropic_a_MHz": {"HSE06": -2.63, "DD-PBE0": -2.65, "r²SCAN": -3.01, "PBEsol": -0.89}, "core's_part_of_a_in_HSE06_MHz": 3.96, "axial_b_MHz": {"HSE06": -5.11, "DD-PBE0": -5.08, "r²SCAN": -5.68, "PBEsol": -5.1}, "principal_values_in_HSE06_MHz": [-12.9, 2.66, 2.3], "axis_of_b_in_HSE06": "0.91 0.21 -0.35", "quadrupole_coupling_eQVzz/h_MHz": {"HSE06": 7.63, "DD-PBE0": 7.62, "r²SCAN": 7.17, "PBEsol": 7.13}, "η_in_HSE06": 0.19}, {"nucleus": "¹⁷O", "count": 2, "place_Å": "3.11 1.41 0.07", "from_the_nearest_atom_with_the_most_spin_Å": 2.65, "neighbours": "3 Ge at 1.86 to 1.92 Å", "spin_on_each_atom": {"HSE06": 0.019, "DD-PBE0": 0.019, "r²SCAN": 0.027, "PBEsol": 0.026}, "spin_in_its_sphere_in_HSE06": {"p": 0.018}, "isotropic_a_MHz": {"HSE06": -1.69, "DD-PBE0": -1.68, "r²SCAN": -2.83, "PBEsol": -1.06}, "core's_part_of_a_in_HSE06_MHz": 3.03, "axial_b_MHz": {"HSE06": -4.08, "DD-PBE0": -4.05, "r²SCAN": -5.09, "PBEsol": -4.68}, "principal_values_in_HSE06_MHz": [-9.85, 2.57, 2.23], "axis_of_b_in_HSE06": "0.80 0.48 -0.37", "quadrupole_coupling_eQVzz/h_MHz": {"HSE06": 7.6, "DD-PBE0": 7.59, "r²SCAN": 7.26, "PBEsol": 7.27}, "η_in_HSE06": 0.1}, {"nucleus": "¹⁷O", "count": 2, "place_Å": "1.40 3.10 2.91", "from_the_nearest_atom_with_the_most_spin_Å": 2.65, "neighbours": "3 Ge at 1.87 to 1.93 Å", "spin_on_each_atom": {"HSE06": 0.018, "DD-PBE0": 0.018, "r²SCAN": 0.025, "PBEsol": 0.025}, "spin_in_its_sphere_in_HSE06": {"p": 0.017}, "isotropic_a_MHz": {"HSE06": -1.47, "DD-PBE0": -1.47, "r²SCAN": -2.48, "PBEsol": -0.84}, "core's_part_of_a_in_HSE06_MHz": 2.9, "axial_b_MHz": {"HSE06": -3.92, "DD-PBE0": -3.89, "r²SCAN": -4.84, "PBEsol": -4.48}, "principal_values_in_HSE06_MHz": [-9.32, 2.62, 2.28], "axis_of_b_in_HSE06": "0.47 0.80 0.38", "quadrupole_coupling_eQVzz/h_MHz": {"HSE06": 7.58, "DD-PBE0": 7.57, "r²SCAN": 7.28, "PBEsol": 7.29}, "η_in_HSE06": 0.06}, {"nucleus": "⁷³Ge", "count": 1, "place_Å": "-0.02 -0.02 2.96", "from_the_nearest_atom_with_the_most_spin_Å": 1.98, "neighbours": "6 O at 1.83 to 1.98 Å", "spin_on_each_atom": {"HSE06": -0.008, "DD-PBE0": -0.008, "r²SCAN": -0.007, "PBEsol": -0.005}, "spin_in_its_sphere_in_HSE06": {"s": -0.002, "p": -0.007, "d": -0.002}, "isotropic_a_MHz": {"HSE06": 6.66, "DD-PBE0": 6.56, "r²SCAN": 7.16, "PBEsol": 6.0}, "axial_b_MHz": {"HSE06": 0.27, "DD-PBE0": 0.26, "r²SCAN": 0.22, "PBEsol": 0.13}, "principal_values_in_HSE06_MHz": [7.19, 6.57, 6.22], "axis_of_b_in_HSE06": "0.58 0.58 -0.57", "quadrupole_coupling_eQVzz/h_MHz": {"HSE06": 22.7, "DD-PBE0": 22.7, "r²SCAN": 18.3, "PBEsol": 17.0}, "η_in_HSE06": 0.33}, {"nucleus": "⁷³Ge", "count": 1, "place_Å": "2.35 2.35 1.49", "from_the_nearest_atom_with_the_most_spin_Å": 2.02, "neighbours": "6 O at 1.83 to 2.02 Å", "spin_on_each_atom": {"HSE06": -0.008, "DD-PBE0": -0.008, "r²SCAN": -0.007, "PBEsol": -0.004}, "spin_in_its_sphere_in_HSE06": {"s": -0.002, "p": -0.006, "d": -0.002}, "isotropic_a_MHz": {"HSE06": 5.31, "DD-PBE0": 5.23, "r²SCAN": 5.58, "PBEsol": 4.71}, "axial_b_MHz": {"HSE06": 0.18, "DD-PBE0": 0.18, "r²SCAN": 0.17, "PBEsol": 0.1}, "principal_values_in_HSE06_MHz": [5.68, 5.2, 5.06], "axis_of_b_in_HSE06": "0.71 0.71 -0.01", "quadrupole_coupling_eQVzz/h_MHz": {"HSE06": -21.7, "DD-PBE0": -21.8, "r²SCAN": -14.2, "PBEsol": -11.5}, "η_in_HSE06": 0.86}], "agreement_between_methods": {"about": "Each is against HSE06. The overlap is 1 − Σ|s − s′|/Σ(|s| + |s′|) over all atoms, and is 1 where their spins are the same. The counts and the mean are over the shells above that have a principal value of 5 MHz or more in HSE06, and the mean is of the changes' sizes, in the principal value whose axis lies nearest to that of HSE06's largest. DD-PBE0 has nearly HSE06's share of exact exchange in this host, so their agreement is little test.", "DD-PBE0": {"overlap_of_the_atoms'_spins": 1.0, "shells_with_the_same_sign_of_a": "8 of 8", "same_strongest_shell": true, "mean_change_in_the_largest_principal_value_percent": 1}, "r²SCAN": {"overlap_of_the_atoms'_spins": 0.67, "shells_with_the_same_sign_of_a": "8 of 8", "same_strongest_shell": true, "mean_change_in_the_largest_principal_value_percent": 20}, "PBEsol": {"overlap_of_the_atoms'_spins": 0.55, "shells_with_the_same_sign_of_a": "8 of 8", "same_strongest_shell": true, "mean_change_in_the_largest_principal_value_percent": 20}}, "host_crystal": {"space_group": "P4_2/mnm", "primitive_cell_Å": ["0.0000 0.0000 2.8701", "4.4116 0.0000 0.0000", "0.0000 4.4116 0.0000"], "supercell_matrix": [[3, 0, 2], [-3, 2, 0], [-3, 0, 2]], "nearest_image_Å": 12.3}, "run_times": ["a rough start in PBEsol or PBEsol+U, an HSE06 relaxation, and the couplings in HSE06 and then in the three other methods, in VASP (144 atoms): 5,061 s on 16 vCPUs (AMD EPYC)."]}